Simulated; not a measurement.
{"formula": "Ti2IrPt", "space_group": "Cmmm", "property": "magnetic ground state among collinear orders", "method": {"name": "r²SCAN", "program": "dft", "known_error": "On metals with no moment on V to Ni or in an f shell in our tests, it told rightly whether a magnet has a net moment or is an antiferromagnet in 4 of 7, gave moments to 7 of 18 that have no magnetic order, and made weak magnets' moments several times too large. Its competing phases and elements may have used any of our builds. Put on one zero, their energies agreed within 0.13 meV per atom in nine of ten, but about one magnetic run in fifty ended in another state."}, "notes": ["The moments are spins alone, and a site's is that within a sphere whose radius is about 0.4 of its atom's shortest bond.", "The values with spin–orbit coupling rest on a further run, with no atom moved and the spins started along c. All the others leave it out."], "caution": "Some of these results are doubtful; see the notes after them.", "values": {"magnetic_order": "antiferromagnetic", "kind_of_order_is_decided_in_this_method": true, "net_moment_μB_per_formula_unit": 0.0, "site_moments_μB": {"Ti": [0.41, -0.41]}, "with_spin_orbit": {"sizes_of_spin_moments_μB": {"Ti": 0.41}}, "without_it_on_the_same_k_points": {"sizes_of_spin_moments_μB": {"Ti": 0.42}}, "list_of_orders": [{"order": "the ground state's order (spins opposed in none of the Ti–Ti pairs at 2.87 Å, all at 3.68 Å and none at 6.40 Å)", "energy_meV_per_magnetic_atom": -10.6}, {"order": "parallel spins", "energy_meV_per_magnetic_atom": 0}, {"order": "spins opposed in half of the Ti–Ti pairs at 2.87 Å, none at 3.68 Å and all at 6.40 Å (0.2 μB on Ti)", "energy_meV_per_magnetic_atom": 4.8}, {"order": "spins opposed in half of the Ti–Ti pairs at 2.87 Å, none at 3.68 Å and none at 6.40 Å (0.2 μB on Ti)", "energy_meV_per_magnetic_atom": 7.8}]}, "structure": {"cell": {"a": 5.719, "b": 7.376, "c": 2.867}, "sites": [["Ti", "4e", 0.25, 0.25, 0], ["Ir", "2c", 0.5, 0, 0.5], ["Pt", "2d", 0, 0, 0.5]], "relaxed_in": "r²SCAN", "starting_structure": "a calculated one from the Alexandria database"}, "ground_state": {"method": "r²SCAN", "program": "dft", "energy_above_hull_meV_per_atom": 40}, "notes_on_the_results": {"notes": ["By their coarse meshes of k-points, the list's energies can be several meV off.", "Spins are parallel out to 2.86 Å, and opposed in all of the Ti–Ti pairs at 3.69 Å and in none at 4.05 Å. The spins form alternating (010) layers, 3.7 Å apart. DFT often gives a metal weak moments that the real one lacks, so this one's may not be real.", "This is the lowest state found from nine collinear starts. The list's distances and energies, per Ti, are from rougher runs with fewer k-points, on the structure relaxed from parallel spins. With the two compared states relaxed and with the full k-points, this state lies 10.7 meV per Ti below parallel spins. The list leaves out the state without moments, which lies at +10.3."]}}